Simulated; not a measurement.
{"formula": "BaMg4Si2", "space_group": "Cmmm", "property": "Bader charges", "method": {"name": "r²SCAN, with Bader's analysis of the density", "program": "our DFT code", "known_error": "In our tests on over 100 crystals, our DFT code's and VASP's mean charges of an element differed by 0.01 e in the median, and by about 0.3 e at most, in perchlorates, where our DFT code's match a calculation with all the electrons."}, "notes": ["Sites are numbered by element in the order of the structure's list, and are given only where an element's atoms differ by 0.05 e or more.", "A Bader charge is not an oxidation state: in a salt it's usually smaller, and in an alloy it also counts how the atoms share the space.", "Our own script averages the atoms' charges, and gives any maximum of the density on a bond between two like atoms of a non-metal or metalloid to those atoms.", "Electrons between the atoms, as in an electride, count as an atom's unless the density has a maximum there."], "values": {"mean_charges_e": {"Ba": 1.17, "Mg": 0.84, "Si": -2.26}, "charges_of_unlike_sites_e": {"Mg1": 0.64, "Mg2": 1.04}, "mean_basin_volumes_Å3": {"Ba": 27.0, "Mg": 14.8, "Si": 39.9}}, "structure": {"cell": {"a": 4.554, "b": 15.951, "c": 4.566}, "sites": [["Ba", "2a", 0, 0, 0], ["Mg", "4i", 0, 0.3204, 0], ["Mg", "4j", 0, 0.1768, 0.5], ["Si", "4j", 0, 0.4209, 0.5]], "relaxed_in": "r²SCAN", "starting_structure": "a calculated one from the Alexandria database"}, "ground_state": {"method": "r²SCAN", "program": "our DFT code", "energy_above_hull_meV_per_atom": 35, "magnetic_order": "none"}, "run_times": {"this_property": ["Our DFT code, r²SCAN single point with Bader charges (7 atoms, 576 k-points): 27 s on 4 vCPUs (AMD EPYC)."]}}